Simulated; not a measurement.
{"formula": "HfTi2Ni2Pd2As4", "space_group": "Pm", "property": "orbital make-up of the electronic states", "method": {"name": "r²SCAN, with Löwdin's projections of the states", "program": "our DFT code", "known_error": "In our tests on 61 crystals, our DFT code and VASP agreed within 0.05 eV on a centre and 1 point on a share nine times in ten, but another choice of orbitals often changes a share by 10 to 60% of itself, and typically moves a centre by 0.1 eV, or by 0.3 for an early metal's d and 0.7 for a metal's p."}, "notes": ["Our DFT code projects the states on free atoms' orbitals, made orthogonal by Löwdin's method, and our own script averages over energy, so counts and shares are approximate.", "A shell's centre is the mean energy of the middle 80% of its filled states, over all its element's atoms, and its marks are the means around their 10% and 90% points. Its count includes its share of the bonds, so a formally empty shell has one too.", "Energies are from the Fermi level, and states are counted down to −12 eV, or −17 for Hf 5d, Ti 3d, As 4s and As 4p. A shell may have gaps between its marks, so its centre is a mean and needn't be a level. Weight in a distant band can pull a mark far out, and the centre too.", "Densities of states are of both spins, and are converged to about 5%, except beside narrow peaks and in dips. Those at the Fermi level are averaged over about 0.1 eV, so beside a steep edge they take in its tail.", "The rest of the states lies in shells that aren't named, such as most elements' outer s, or in no orbital, as between the atoms. Most metals' empty p shells aren't projected on, so their neighbours' counts and shares take in part of that weight.", "These states are calculated without spin–orbit coupling, which would split Hf 5d."], "caution": "The crystal's structure or ground state is in some doubt; see the notes after the results.", "structure": {"cell": {"a": 6.331, "b": 3.786, "c": 7.307, "beta": 90.07}, "sites": [["Hf", "1a", 0, 0, 0], ["Ti", "1b", 0.0693, 0.5, 0.6257], ["Ti", "1b", 0.5618, 0.5, 0.4846], ["Ni", "1b", 0.16, 0.5, 0.2539], ["Ni", "1b", 0.6756, 0.5, 0.8631], ["Pd", "1a", 0.3823, 0, 0.7428], ["Pd", "1a", 0.8974, 0, 0.3719], ["As", "1a", 0.299, 0, 0.4047], ["As", "1a", 0.7793, 0, 0.6894], ["As", "1b", 0.2959, 0.5, 0.9498], ["As", "1b", 0.7474, 0.5, 0.177]], "relaxed_in": "r²SCAN", "starting_structure": "a calculated one from the Open Quantum Materials Database"}, "values": {"filled_shells": {"Hf 5d": {"electrons_per_atom": 3.1, "centre_eV": -3.33, "lower_mark_eV": null, "upper_mark_eV": -0.8}, "Ti 3d": {"electrons_per_atom": 2.9, "centre_eV": -2.25, "lower_mark_eV": -6.1, "upper_mark_eV": -0.5}, "Ni 3d": {"electrons_per_atom": 8.9, "centre_eV": -2.22, "lower_mark_eV": -4.1, "upper_mark_eV": -1.0}, "Pd 4d": {"electrons_per_atom": 9.1, "centre_eV": -4.17, "lower_mark_eV": -5.9, "upper_mark_eV": -2.0}, "As 4s": {"electrons_per_atom": 1.6, "centre_eV": -12.21, "lower_mark_eV": -13.1, "upper_mark_eV": -7.5}, "As 4p": {"electrons_per_atom": 3.8, "centre_eV": -4.38, "lower_mark_eV": -6.6, "upper_mark_eV": -1.3}}, "states_at_the_fermi_level_per_eV_per_atom": 0.18, "mean_states_per_eV_per_atom_in_ranges_from_the_fermi_level": {"−1.5 to 0 eV": 0.62, "−0.3 to 0 eV": 0.17, "0 to 0.3 eV": 0.56, "0 to 1.5 eV": 0.74}, "shares_at_the_fermi_level_percent": {"Ti 3d": 48, "Ni 3d": 17, "As 4p": 14, "Hf 5d": 9, "Pd 4d": 7, "As 4s": 1, "the rest": 4}, "states_at_the_fermi_level_per_eV_per_atom_of_its_element": {"Hf 5d": 0.19, "Ti 3d": 0.49, "Ni 3d": 0.17, "Pd 4d": 0.073, "As 4s": 0.005, "As 4p": 0.068}}, "ground_state": {"method": "r²SCAN", "program": "our DFT code", "energy_above_hull_meV_per_atom": 38, "magnetic_order": "none"}, "notes_on_the_results": {"notes": ["Part of Hf 5d lies far down, among the s bands, which pull its lower mark down to −8.9 eV, so that isn't given as a value.", "Within 1.5 eV of the Fermi level the density of states, per eV and atom and averaged over about 0.1 eV, is highest (1.01) at −1.45 eV. Within 1.5 eV of the Fermi level it is lowest (0.15) at −0.10 eV.", "The remaining notes are on the crystal's structure and ground state.", "The ground state's bands, in r²SCAN, touch or overlap only slightly, and that functional can close a real gap."]}, "run_times": {"this_property": ["Our DFT code, r²SCAN single point with density of states (11 atoms, 270 k-points, 1,683-point k-mesh for the density of states): 3.0 min on 16 vCPUs (Intel Xeon)."]}}